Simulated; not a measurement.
{"formula": "Be2PN3", "space_group": "Cmc2_1", "property": "relaxed structure and formation energy", "method": {"name": "r²SCAN", "program": "dft", "known_error": "On compounds other than oxides and halides in our tests, it missed measured formation enthalpies by 0.06 eV per atom and volumes by 1.6% on average. Its competing phases and elements may have used one too. Put on one zero, their energies agreed within 0.13 meV per atom in nine of ten, but about one magnetic run in fifty ended in another state."}, "notes": ["A learned potential took the relaxation's first steps, and DFT finished it. No distortion of lower symmetry was looked for, except any that an order of spins or orbitals brings, so the crystal may be unstable against one.", "The hull is built from a list of measured and predicted phases of these elements, in the same method. Most of those were relaxed by a learned potential and then loosely by DFT, which in a few left the potential's cell as it was.", "A label such as N1 counts that element's sites, in the structure's order.", "The formation energy is relative to hcp Be, black P (measured enthalpies usually start from red P or else from white P, which lies higher) and N₂ molecules.", "Our list of phases has no other structure of this formula, so none was compared.", "The gap in r²SCAN is typically 20 to 30% too narrow, by our tests."], "values": {"formation_energy_eV_per_atom": -1.169, "energy_above_hull_meV_per_atom": 0, "cohesive_energy_eV_per_atom": 5.39, "band_gap_eV": 5.53, "gap_is_direct": false, "least_direct_gap_eV": 5.71, "density_g_per_cm3": 3.23, "volume_Å3_per_atom": 7.81, "magnetic_order": "none", "dimensions_of_bonding": 3, "is_polar": true, "nearest_neighbours_Å": {"P–N": 1.61, "Be–N": 1.72}, "neighbours": {"Be": "4 N (2 at 1.72, 1 at 1.74 and 1 at 1.84 Å) [BeN₄ tetrahedron]", "P": "4 N (2 at 1.61, 1 at 1.69 and 1 at 1.70 Å)", "N1": "2 P at 1.69 and 1.70 Å and 2 Be at 1.84 Å", "N2": "1 P at 1.61 Å and 3 Be (2 at 1.72 and 1 at 1.74 Å)"}, "shortest_distances_of_other_pairs_Å": {"Be–Be": 2.77}, "lowest_mixture_of_other_formulas": [{"formula": "BeP2N4", "space_group": "R-3", "share_of_atoms": 0.583, "formation_energy_eV_per_atom": -0.853, "structure_is_from": "the Materials Project"}, {"formula": "Be3N2", "space_group": "Ia-3", "share_of_atoms": 0.417, "formation_energy_eV_per_atom": -1.219, "structure_is_from": "the Materials Project"}], "energy_above_that_mixture_meV_per_atom": -164}, "structure": {"cell": {"a": 8.428, "b": 4.873, "c": 4.564}, "sites": [["Be", "8b", 0.1714, 0.1613, 0], ["P", "4a", 0, 0.3236, 0.484], ["N", "4a", 0, 0.3509, 0.8554], ["N", "8b", 0.16, 0.1733, 0.3794]], "relaxed_in": "r²SCAN", "before_relaxation": {"source": "a calculated one, made by putting other elements into a structure from the Materials Project or the Crystallography Open Database and relaxing it with the learned potential PET-OMat", "space_group": "Cmc2_1", "cell": {"a": 8.464, "b": 4.901, "c": 4.592}, "sites": [["Be", "8b", 0.1712, 0.1621, 0], ["P", "4a", 0, 0.3231, 0.4841], ["N", "4a", 0, 0.3511, 0.8557], ["N", "8b", 0.1601, 0.1723, 0.3793]]}}, "notes_on_the_results": {"notes": ["Through its 4 N, Be shares corners with 7 Be (Be–N–Be 104 to 107°) and 5 P. Through its 4 N, P shares corners with 10 Be and 2 P (P–N–P 115°).", "The relaxed crystal is itself among the listed phases, one built by analogy with a form of Mg₂PN₃.", "No moments survive from a start with parallel spins.", "The band gap is indirect, from a point near k = (0, 0.67, 0) to Γ. The least direct gap lies at Γ. Here k is in the reciprocal axes of the conventional cell."]}, "run_times": {"relaxation_and_ground_state": ["r²SCAN single point, 2 runs (12 atoms): 9 s (448 k-points) and 24 s (90 k-points, spin-polarised) on 4 vCPUs.", "r²SCAN relaxation (12 atoms, 90 k-points, 6 steps): 5 s on 16 vCPUs (AMD EPYC).", "r²SCAN single point with band energies, 2 runs (12 atoms, 90 k-points): 4 s (bands at 11 k-points) and 11 s (bands at 109 k-points) on 4 vCPUs (Intel Xeon 6975P-C).", "Together these used 4.5 vCPU-minutes."]}}